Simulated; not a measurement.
{"series": "Capture at the levels of Ag_Zn–Li_Zn in wurtzite ZnO", "what_changes": "the charge", "about": "These values are gathered from the members' own records, and the series may have further members that aren't given here. A pair of members is compared in the methods that have both. The methods disagree on it if two put it in opposite orders, each by more than any stated margin, and it's otherwise too close to tell if one is within that margin. Signs are counted likewise. A percentage is null where the mean size is within the margin. Agreement between methods doesn't show that they're right.", "quantities": [{"quantity": "the level above the valence band, in eV", "methods_and_checks": ["DFT, in supercells of 120 to 224 sites, with the screened hybrid HSE06, r²SCAN with 1/ε∞ of exact exchange (DD-r²SCAN), the middle-range hybrid HISS and plain r²SCAN. Each has its own band edges and its own curves, along the line between the two charges' minima. A small v is a vacancy. HSE06's levels passed their lab check, missing 55 measured ones, mostly in Si, Ge and GaN, by 0.13 eV on average (10% of the gap), while HISS's and r²SCAN's failed it. HSE06's differences within a host missed by 0.14 eV, nearly their own mean size, its only three in oxides were about 0.4 eV too shallow, and no gate oxide or silicon nitride was checked."], "members": [{"member": "(0/-1)", "HSE06": 0.66, "DD-r²SCAN": 1.07, "r²SCAN": 0.18}, {"member": "(-1/-2)", "note": "Its own record has further notes.", "HSE06": 1.75, "DD-r²SCAN": 2.14, "HISS": 2.16}], "agreement": {"margin": 0.03, "all methods": {"on_each_member's_sign": {"disagree": 0}, "on_each_pair's_order": {"disagree": 0}}, "DD-r²SCAN against HSE06": {"on_each_member's_sign": {"disagree": 0}, "on_each_pair's_order": {"disagree": 0}, "mean_difference": 0.4, "mean_absolute_difference_as_percent_of_the_mean_size": 33.2, "mean_absolute_difference_in_changes_between_members_as_percent_of_their_mean_size": 1.8}}}, {"quantity": "the mean of the two charges' relaxation energies, in eV", "methods_and_checks": ["DFT, in supercells of 120 to 224 sites, with the screened hybrid HSE06, r²SCAN with 1/ε∞ of exact exchange (DD-r²SCAN), the middle-range hybrid HISS and plain r²SCAN. Each has its own band edges and its own curves, along the line between the two charges' minima. A small v is a vacancy. These missed their lab check: 20 in HSE06, mostly in GaN, were too large by 0.17 eV on average (53% of their mean), as an offset and not a factor, though changes within a host were good to 28%."], "members": [{"member": "(0/-1)", "note": "r²SCAN's rests on an extended curve.", "DD-r²SCAN": 0.63, "r²SCAN": 0.33}, {"member": "(-1/-2)", "note": "Its own record has further notes.", "HSE06": 0.83, "DD-r²SCAN": 0.86, "HISS": 0.93}]}, {"quantity": "the classical barrier to capturing an electron, in eV, where the level is in the gap and the curves give one under 2.5", "methods_and_checks": ["DFT, in supercells of 120 to 224 sites, with the screened hybrid HSE06, r²SCAN with 1/ε∞ of exact exchange (DD-r²SCAN), the middle-range hybrid HISS and plain r²SCAN. Each has its own band edges and its own curves, along the line between the two charges' minima. A small v is a vacancy. These missed their lab check: half of 16 in HSE06 were 0.12 to 2.3 eV where the measured activation energy is under 0.09, so a high one doesn't show that the real capture is slow."], "members": [{"member": "(0/-1)"}, {"member": "(-1/-2)", "note": "Its own record has further notes.", "HSE06": 0.0, "DD-r²SCAN": 0.03, "HISS": 0.03}]}, {"quantity": "the classical barrier to capturing a hole, in eV, where the level is in the gap and the curves give one under 2.5", "methods_and_checks": ["DFT, in supercells of 120 to 224 sites, with the screened hybrid HSE06, r²SCAN with 1/ε∞ of exact exchange (DD-r²SCAN), the middle-range hybrid HISS and plain r²SCAN. Each has its own band edges and its own curves, along the line between the two charges' minima. A small v is a vacancy. These missed their lab check: half of 16 in HSE06 were 0.12 to 2.3 eV where the measured activation energy is under 0.09, so a high one doesn't show that the real capture is slow."], "members": [{"member": "(0/-1)", "note": "HSE06's, DD-r²SCAN's and r²SCAN's rest on an extended curve.", "HSE06": 0.01, "r²SCAN": 0.01}, {"member": "(-1/-2)", "note": "Its own record has further notes. HSE06's, DD-r²SCAN's and HISS's rest on an extended curve."}]}]}